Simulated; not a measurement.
{"formula": "InAsSe3", "space_group": "C2/m", "property": "point defect", "of": {"defect": "Sn on In's site"}, "method": {"name": "r²SCAN+rVV10 supercell at one k-point, searched from several starting structures in PBEsol, corrected for its size, and set against HSE06's band edges", "program": "VASP 6.6.1, with our DFT code for the band edges and the permittivity, and pydefect 0.10.1 for the correction"}, "notes": ["Charges from +1 to −1 were calculated, in a supercell of 50 atoms whose images lie 10.6 Å apart. There, at one mean-value k-point, away from Γ, VASP relaxed eleven defect structures with PBEsol, and then, with r²SCAN+rVV10, the best at each charge that the defect held. A relaxation stops, often at its first step in the second functional, once it is predicted to gain under 4 meV more in the first or 8 meV in the second, and that gain is counted. One that runs out of steps may have up to 50 meV left. The size correction (after Kumagai and Oba) uses a static permittivity of 5.8 to 12.4 by axis, from our DFT code's perturbation theory with r²SCAN. That functional gives this crystal a direct gap of only 0.45 eV, so the permittivity is a rough one, from a coarse k-mesh that avoids the points of high symmetry.", "Only the nearest neighbours are listed, so longer bonds may be left out."], "caution": "Some of these results are doubtful; see the notes after them.", "values": {"host_band_gap_eV": 0.88, "stable_charges": null, "transition_levels": [{"charges": "+1/0", "above_valence_band_eV": null, "below_conduction_band_eV": null}, {"charges": "0/-1", "above_valence_band_eV": null, "below_conduction_band_eV": null}], "formation_energy_with_fermi_level_at_valence_band_top_eV": {"+1": -0.27, "0": null, "-1": 1.27}, "formation_energy_with_fermi_level_in_mid_gap_eV": null, "growth_for_these_energies": {"favours_the_defect": "most", "chemical_potentials_from_elements_at_0_K_eV": {"Sn": -0.87, "In": -1.34}, "in_equilibrium_with": ["the phases into which the crystal would decompose, in its place", "elemental As", "solid As₂Se₃ from the Materials Project", "solid In₂Se₃ (structure by analogy)", "solid SnSe₂ from the Materials Project"]}, "unpaired_electrons": {"+1": 0, "0": 1, "-1": 0}}, "structure": {"cell": {"a": 16.908, "b": 3.679, "c": 10.614, "beta": 117.26}, "sites": [["In", "4i", 0.1568, 0, 0.3894], ["As", "4i", 0.441, 0, 0.2337], ["Se", "4i", 0.1451, 0, 0.9233], ["Se", "4i", 0.3182, 0, 0.4097], ["Se", "4i", 0.4313, 0, 0.8148]], "relaxed_in": "r²SCAN+rVV10", "starting_structure": "a calculated one from the Alexandria database"}, "ground_state": {"method": "r²SCAN+rVV10", "program": "our DFT code", "energy_above_hull_meV_per_atom": 102, "magnetic_order": "none"}, "notes_on_the_results": {"notes": ["Aligned by the mean electrostatic potential, HSE06's valence-band top lies 0.20 eV below r²SCAN+rVV10's, and its conduction-band bottom 0.29 eV above r²SCAN+rVV10's, whose gap is 0.39 eV with the supercell's settings. Unless it is said below, a deep level stays put while those edges move, so its depth changes by that edge's shift.", "At a charge of +1, it has 5 Se at 2.55 to 2.68 Å, where In had 5 Se at 2.64 to 2.71 Å. At a charge of −1, it has 5 Se at 2.76 to 2.97 Å and 2 As at 3.17 Å, where In had 5 Se at 2.64 to 2.71 Å, and lies 0.8 Å off the site. At a charge of 0 the defect has the localised electron. 27% of its orbital is on one Sn, with 51% in all on four Se nearby. The Sn's 5 bonds to Se, of 2.55 to 2.68 Å, lengthen by between 0.07 and 0.12 Å. The Sn moves 0.32 Å relative to those neighbours.", "These energies put the crystal 102 meV per atom above its competing phases of other formulas, so it is taken as level with them, which narrows the chemical potentials' range or fixes them.", "These further numbers aren't settled. The distortion that traps the electron costs 0.56 eV, so that its light would peak at 0.21 eV.", "At a charge of 0 the electron is loosely trapped. In our tests such ones came out up to 1.1 eV deeper than in HSE06, so that charge's energy and levels aren't settled. That charge may be the lowest in mid-gap, so the energy there isn't settled.", "These numbers aren't settled, and are only for information. The charges that came out stable are +1, 0 and −1. With the Fermi level at the valence-band top, the formation energy came out at 0.50 eV at a charge of 0. A localised carrier's energy is from an orbital of the distorted cell without it, and moves with its band edge from r²SCAN to HSE06. Counted from the valence-band top, the runs put the level (+1/0) at 0.77 eV and the level (0/−1) at 0.77 eV. In mid-gap the formation energy came out at 0.17 eV.", "With the Fermi level less than 0.27 eV above the valence-band top its energy is below zero, so it would form until it had pushed the Fermi level back. No growth is in equilibrium with so unstable a crystal. Its own atoms' chemical potentials are on average 0.10 eV higher than those that are used, and one element's may be many times that, which would shift the formation energies, but not the levels.", "The remaining notes are on the crystal's structure and ground state.", "In r²SCAN+rVV10, a gap as narrow as this crystal's is often half the real one, or less."], "on_the_method": {"known_error": "Twenty donors' levels were 0.15 eV from measured ones on average, but the seven deeper than 0.1 eV were 0.4 off and the worst 1.4; formation energies were 0.5 eV off for Schottky and Frenkel pairs, nearly all in halides, and a like calculation of neutral oxygen vacancies was 0.8 eV off."}}, "run_times": {"this_property": ["Our DFT code, r²SCAN single point, 2 runs (10 atoms): 11 s (36 k-points) and 21 s (144 k-points) on 4 vCPUs (AMD EPYC).", "Our DFT code, r²SCAN single point with band energies, 2 runs (10 atoms, 81 k-points): 9 s (bands at 52 k-points) and 15 s (bands at 132 k-points) on 16 vCPUs (AMD EPYC).", "Our DFT code, r²SCAN single point with band energies, 3 runs (10 atoms, 81 k-points, bands at 10 k-points): 13 to 17 s each on 4 vCPUs (AMD EPYC), summing to 44 s.", "Our DFT code, HSE06 single point with band energies (10 atoms, 81 k-points, bands at 8 k-points): 4.2 min on 16 vCPUs (AMD EPYC).", "Our DFT code, r²SCAN single point with band energies (10 atoms, 81 k-points, bands at 4 k-points): 19 s on 4 vCPUs (Intel Xeon).", "Our DFT code, r²SCAN DFPT permittivity and Born charges with their ground state (10 atoms, 36 k-points): 2.7 min on 16 vCPUs (AMD EPYC).", "Our DFT code, r²SCAN DFPT Γ-point phonons with their ground state (10 atoms, 36 k-points): 16 min on 16 vCPUs (Intel Xeon).", "pydefect, finite-size charge corrections, 13 runs: 3 to 4 s each on 4 vCPUs (AMD EPYC), summing to 40 s.", "Its runs, timed or not, include those on the perfect crystal, and any on an element, but not those behind its hull of competing phases."]}}